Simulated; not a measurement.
{"formula": "Zr6NiIr5", "space_group": "Immm", "property": "Mössbauer parameters", "of": {"nucleus": "193Ir"}, "method": {"name": "r²SCAN", "program": "dft", "known_error": "These runs use's own PAW data, which differ from the ground state's."}, "notes": ["Spin–orbit coupling is left out, which can move the gradients at and beside Ir. In our tests it moved some heavy elements' by next to nothing, and Bi's in Bi₂Se₃ by over half."], "caution": "Some of these results are doubtful; see the notes after them.", "structure": {"cell": {"a": 4.559, "b": 6.723, "c": 13.781}, "sites": [["Zr", "4g", 0, 0.2404, 0], ["Zr", "8l", 0, 0.256, 0.3356], ["Ni", "2b", 0, 0.5, 0.5], ["Ir", "2c", 0.5, 0.5, 0], ["Ir", "4i", 0, 0, 0.1779], ["Ir", "4j", 0.5, 0, 0.3402]], "relaxed_in": "r²SCAN", "starting_structure": "a calculated one from the Alexandria database"}, "values": {"sites": {"Ir1": {"isomer_shift_mm_per_s": 1.38, "quadrupole_splitting_mm_per_s": -0.75, "Vzz_1e21_V_per_m2": -4.89, "asymmetry": 0.06, "Vzz_axis": "along b"}, "Ir2": {"isomer_shift_mm_per_s": 1.87, "quadrupole_splitting_mm_per_s": 1.35, "Vzz_1e21_V_per_m2": 8.72, "asymmetry": 0.16, "Vzz_axis": "along b"}, "Ir3": {"isomer_shift_mm_per_s": 1.36, "quadrupole_splitting_mm_per_s": 0.66, "Vzz_1e21_V_per_m2": 4.25, "asymmetry": 0.24, "Vzz_axis": "along b"}}, "mean_isomer_shift_mm_per_s": 1.57}, "ground_state": {"method": "r²SCAN", "program": "dft", "energy_above_hull_meV_per_atom": 99, "magnetic_order": "none"}, "notes_on_the_results": {"notes": ["The parameters are for atoms at rest. Velocities are for the γ ray of 73 keV. The splitting has the sign of eQVzz, for the ground level's tabulated quadrupole moment Q of +751 mb (Stone, IAEA, INDC(NDS)-0833, 2021). A site's number counts its element's sites in the structure's order.", "At Ir2, a coarser mesh of k-points changes the quadrupole splitting by 0.08 mm/s.", "At Ir3, a coarser mesh of k-points changes the quadrupole splitting by 0.06 mm/s.", "By Löwdin's projections in the DFT code, Ir1's d orbitals hold 8.00 electrons, and dxy + dx²−y² − (dxz + dyz)/2 − dz² is −0.04, with z along the axis of Vzz; Ir2's d orbitals hold 8.02 electrons, and dxy + dx²−y² − (dxz + dyz)/2 − dz² is −0.03, with z along the axis of Vzz; Ir3's d orbitals hold 8.02 electrons, and dxy + dx²−y² − (dxz + dyz)/2 − dz² is −0.06, with z along the axis of Vzz. These counts move charge from anions to cations, so they compare only between sites with like neighbours, and to about 0.03 electron. A positive imbalance makes Vzz more positive, but uneven p orbitals, which aren't counted, often outweigh it.", "The isomer shift is against Ir metal, from the density at the nucleus by a straight line that is fitted to the measured shifts of 7 sites. So few sites make the known error itself unsure, and five of them are complex ions, which we calculated in salts of our own choice.", "The remaining notes are on the crystal's structure and ground state.", "The crystal's relaxation began in space group C2/m with 12 atoms in the primitive cell, and ended within 0.03 Å of the higher symmetry of space group Immm."]}, "run_times": {"this_property": ["r²SCAN single point with electric field gradients (12 atoms, 960 k-points): 46 s on 16 vCPUs (Intel Xeon).", "r²SCAN single point with electric field gradients on a coarser k-mesh as a check (12 atoms, 432 k-points): 87 s on 4 vCPUs (Intel Xeon).", "r²SCAN single point (12 atoms, 432 k-points): 22 s on 16 vCPUs (Intel Xeon).", "Together these used 24 vCPU-minutes."]}}